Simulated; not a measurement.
{"formula": "Mn2Pd9Sb", "space_group": "P4/mmm", "property": "magnetic moments under pressure", "method": {"name": "r²SCAN, from cells of slightly less and more volume with the shape and atoms relaxed, at 0 K", "program": "dft", "known_error": "In our tests of r²SCAN on three strongly magnetic metals, the net moment's fall with pressure was within 12% of the measured one in two of them, but three times too small in YFe₂, and in 29 crystals whose d ln m/d ln V was 1 or more, another meta-GGA found no magnetic order in half, and typically differed by a factor of two in the rest."}, "notes": ["The values leave out spin–orbit coupling.", "The remaining notes are on the crystal's structure and ground state.", "r²SCAN can give a metal moments that are too large, or that the real one lacks, and can choose the wrong order."], "structure": {"cell": {"a": 3.96, "c": 11.709}, "sites": [["Mn", "2g", 0, 0, 0.3388], ["Pd", "1c", 0.5, 0.5, 0], ["Pd", "2e", 0, 0.5, 0.5], ["Pd", "2h", 0.5, 0.5, 0.3355], ["Pd", "4i", 0, 0.5, 0.1717], ["Sb", "1a", 0, 0, 0]], "relaxed_in": "r²SCAN", "starting_structure": "a calculated one from the Alexandria database"}, "values": {"log_moment_slope_with_log_volume": 0.27, "hydrostatic_bulk_modulus_GPa": 162}, "ground_state": {"method": "r²SCAN", "program": "dft", "energy_above_hull_meV_per_atom": 13, "magnetic_order": "ferromagnetic"}, "notes_on_the_results": {"notes": ["With 2% less and more volume (steps of 0.02 in ln V), and the shape and atoms relaxed, in the same magnetic order, the pressure changes by +3.40 and −3.06 GPa, which is a bulk modulus of 162 GPa. Each 1% of volume changes a by 0.32% and c by 0.36%.", "The integral of the spin density's size, which is 0.86 μB per atom, changes by −0.55% when squeezed and by +0.53% when stretched, so d ln m/d ln V is 0.27. The net moment changes by −0.066 and +0.064 μB per formula unit."]}, "run_times": {"this_property": ["r²SCAN relaxation in a fixed cell, 7 runs (12 atoms, 486 k-points, spin-polarised): from 21 s (1 step) to 52 s (3 steps) on 16 vCPUs (Intel Xeon), summing to 4.0 min."]}}